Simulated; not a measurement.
{"material": "amorphous SiO₂/largely crystalline HfO₂ with an oxide layer of 75% Po and 25% Ga", "family": "dipole layers between amorphous silica and largely crystalline hafnia", "design": {"dopant": "Po", "codopant": "Ga", "share": 25}, "added_cations_1e14_per_cm2": {"Ga": 1.81, "Po": 5.44}, "method": "Learned potentials made this structure. NEP89 quenched the two films, and PET-MAD relaxed them, and then, with every mass set to 25 u, melted the middle of the stack at 5000 K, held it at 3200 K for 4.5 ps, cooled it to 1400 K in 9 ps and then to 100 K, and relaxed it. r²SCAN at 500 eV (PAW, Γ point, dipole correction) then relaxed it for up to 12 steps, towards 0.12 eV/Å. Atoms tagged 0 stayed where the potentials put them, and those tagged 2 moved as one body. The undoped stacks' and crystalline oxides' values were calculated beforehand in the DFT code, with the same PAW files. A threshold shift is the vacuum step of a blank, which is the same stack with a layer of HfO₂, less this stack's.", "check_against_measurements": "This method missed its check: for six elements, differences between mean shifts were 0.32 V off, where 0.25 was allowed and predicting no change gives 0.44. That supports a large change's direction, and not its size. The other quantities are unchecked. No measured shift was compared for Ga. No measured shift was compared for Po.", "limits": "There is no silicon channel, gate metal or fixed charge, and the layer was put at the interface by hand. The potentials have no explicit long-range electrostatics. PET-MAD's energies favour large dipoles more than r²SCAN's do, so it probably exaggerates differences between layers. The slab's free faces can set its gap. The melt's height is fixed by an assumed volume for each oxide, which the added thickness mostly repeats.", "note": "This is one small glass. Its step scatters from glass to glass by 0.6 to 1.2 V, depending on the layer, so only the mean of many is a prediction. A state's shares are as the DFT code divides it among the atoms, and another division would give other shares.", "zero_of_the_shifts": "The blank only adds HfO₂ to HfO₂, which should shift nothing, yet its vacuum step lies 0.26 ± 0.05 V from that of the stack with no layer, for an unknown cause. So the zero of these shifts is unsure by about that much, and those from the blank were mostly more negative than the measured ones.", "threshold_shift_of_all_cells_V": {"mean": -0.705, "standard_error": 0.066, "cells": 123, "mean_from_the_stack_with_no_layer": -0.446}, "r2SCAN": {"vacuum_step_hafnia_less_silica_eV": -1.933, "slab_gap_eV": 2.676, "highest_filled_state_shares": {"Si": 0.03, "O": 0.91, "Hf": 0.0, "Po": 0.06, "Ga": 0.0}, "lowest_empty_state_shares": {"Si": 0.03, "O": 0.45, "Hf": 0.0, "Po": 0.51, "Ga": 0.0}, "threshold_shift_V": 0.389, "largest_force_left_eV_per_angstrom": 0.085, "dopants": {"Ga": {"effective_coordination_number": 3.96, "oxygen_bond_angstrom": 1.84, "share_of_its_oxygens_on_Si": 0.5, "share_of_its_oxygens_on_Hf": 0.5}, "Po": {"effective_coordination_number": 4.5, "oxygen_bond_angstrom": 2.145, "share_of_its_oxygens_on_Si": 0.3, "share_of_its_oxygens_on_Hf": 0.57}}, "Si_O_Si_bridges": 41, "oxygens_on_one_Si": 15, "O_O_bonds": 0}, "structure_from_the_learned_potentials": {"cell_angstrom": [10.5, 10.5, 29.0], "elements": "Si O Si Si Si O O O O Si O O Si O O O O O Si O O Si O O Si Si O Si O Si O O O O Si O O Si O Si O O O Si Si O Si Si Si O Si O O O Si O O O O O O O O Si O O O O O Si O O Hf O Hf O O O O O O Hf O O O Hf Hf O Hf O O Hf Hf Hf O O Hf O Hf O O Hf Hf Hf O Hf O O O Hf O O Hf Hf Hf O O O O O O Hf O O Hf O O O O O O O O O O Hf O O Hf Hf O O O O O O O O Po Po Po O O O Po O Ga O O Ga O O O O O Po Po", "tags": "00001001110001000001110011011001110110111000011011000011100110111100100022121212221221212222211121112112212222112212212112211122222111111211111111111111111111111111111", "positions_angstrom": [[8.664, 9.329, 6.182], [10.185, 8.838, 6.121], [7.684, 6.596, 6.035], [7.259, 2.282, 8.46], [8.74, 8.926, 10.952], [2.057, 10.131, 6.103], [5.978, 1.662, 7.667], [3.03, 5.799, 11.79], [4.882, 7.57, 12.214], [1.81, 1.789, 8.901], [9.453, 3.037, 5.188], [3.985, 9.291, 7.578], [4.941, 5.082, 6.208], [9.934, 9.043, 9.898], [10.035, 4.465, 7.437], [1.264, 8.725, 8.166], [8.048, 9.364, 7.702], [1.68, 3.224, 8.234], [7.469, 8.053, 8.501], [0.35, 3.307, 17.947], [3.682, 7.449, 9.768], [1.686, 6.77, 15.683], [6.226, 5.941, 5.692], [8.746, 0.332, 5.571], [5.34, 4.407, 9.214], [4.231, 6.592, 11.058], [8.416, 2.32, 7.345], [8.708, 1.464, 11.137], [4.496, 3.129, 9.727], [5.539, 1.998, 6.121], [4.389, 0.881, 5.851], [4.91, 2.261, 12.628], [8.351, 9.213, 16.808], [7.737, 1.379, 9.707], [3.386, 0.126, 6.892], [0.564, 0.72, 8.735], [0.507, 5.123, 9.83], [2.026, 5.938, 6.055], [10.252, 1.014, 11.597], [5.336, 8.835, 13.143], [6.867, 3.804, 8.943], [6.88, 1.986, 5.198], [7.811, 8.13, 5.433], [4.512, 8.522, 8.879], [0.859, 4.606, 8.351], [0.775, 4.61, 12.571], [1.362, 0.872, 11.526], [1.22, 8.806, 6.545], [2.222, 5.215, 13.077], [5.326, 5.55, 10.42], [9.922, 4.499, 5.808], [8.8, 5.603, 5.412], [1.813, 5.718, 7.656], [5.887, 7.891, 8.36], [8.488, 8.366, 13.674], [2.056, 1.962, 10.498], [6.044, 6.95, 18.175], [4.932, 5.23, 7.811], [3.539, 5.602, 5.589], [1.683, 9.948, 10.711], [0.474, 7.911, 15.94], [0.9, 5.006, 5.292], [4.813, 9.77, 9.906], [0.779, 9.706, 9.364], [9.389, 3.016, 10.606], [9.133, 7.971, 12.232], [4.967, 3.49, 5.897], [1.839, 7.519, 5.802], [4.668, 9.003, 14.626], [8.409, 1.913, 5.774], [7.998, 6.759, 7.649], [3.024, 1.074, 8.136], [6.205, 5.066, 22.286], [7.317, 3.316, 21.996], [7.203, 5.214, 18.351], [10.038, 10.314, 21.798], [2.932, 3.988, 13.815], [7.648, 1.567, 23.81], [7.699, 8.031, 10.091], [4.839, 1.563, 23.762], [10.037, 3.309, 21.794], [3.541, 10.313, 23.385], [2.843, 3.168, 17.986], [2.069, 10.312, 21.993], [7.318, 10.318, 21.996], [9.847, 6.62, 19.739], [0.953, 1.563, 22.275], [8.612, 5.068, 19.618], [0.955, 8.563, 22.278], [2.397, 8.564, 23.808], [2.396, 1.566, 23.801], [8.793, 3.313, 23.383], [0.955, 5.062, 22.276], [1.617, 4.906, 18.302], [3.257, 1.366, 19.691], [0.677, 1.481, 16.162], [6.206, 8.567, 22.284], [0.75, 6.827, 18.301], [4.446, 10.348, 16.083], [0.632, 1.276, 19.937], [4.789, 10.316, 21.802], [4.422, 10.204, 19.675], [1.78, 8.563, 18.08], [8.792, 10.316, 23.385], [7.65, 5.064, 23.812], [9.579, 0.149, 15.955], [10.091, 1.564, 23.754], [4.839, 5.065, 23.761], [2.067, 6.813, 21.994], [6.203, 1.566, 22.285], [5.222, 10.29, 12.445], [1.288, 5.313, 16.306], [3.542, 6.812, 23.386], [3.539, 3.313, 23.385], [7.301, 8.64, 18.555], [10.036, 6.812, 21.794], [4.839, 8.563, 23.758], [3.412, 5.523, 19.023], [2.396, 5.063, 23.807], [2.013, 6.491, 14.114], [8.025, 0.113, 19.051], [8.795, 6.814, 23.386], [7.649, 8.57, 23.812], [3.38, 8.457, 19.405], [1.598, 1.538, 18.181], [7.616, 2.214, 12.153], [4.788, 6.814, 21.801], [10.091, 5.061, 23.751], [4.788, 3.314, 21.803], [2.068, 3.315, 21.99], [10.091, 8.559, 23.754], [8.748, 1.844, 17.244], [0.764, 8.661, 20.091], [6.223, 0.886, 16.16], [5.838, 1.485, 19.922], [6.902, 1.402, 17.958], [9.318, 9.566, 14.33], [7.317, 6.817, 22.002], [9.883, 10.169, 19.755], [4.694, 6.829, 19.701], [3.758, 1.33, 15.154], [0.302, 10.078, 17.86], [5.936, 5.19, 20.106], [8.555, 6.907, 17.904], [6.918, 8.616, 13.476], [0.814, 5.167, 20.164], [6.306, 3.313, 14.673], [2.071, 1.056, 12.929], [6.696, 1.522, 13.852], [9.887, 3.189, 16.027], [4.446, 3.184, 19.494], [5.611, 10.032, 18.045], [2.796, 7.556, 16.608], [2.933, 10.372, 17.588], [7.179, 5.155, 14.502], [8.774, 4.485, 13.585], [9.235, 7.571, 16.352], [5.899, 8.628, 20.187], [8.865, 1.666, 14.773], [3.294, 2.219, 13.629], [8.164, 10.328, 11.474], [8.552, 7.083, 14.717], [6.203, 3.35, 18.091], [7.95, 4.793, 16.38], [8.697, 8.378, 19.954], [9.667, 4.826, 11.37], [5.167, 1.151, 10.753]]}, "structure_after_r2SCAN": {"cell_angstrom": [10.5, 10.5, 29.0], "elements": "Si O Si Si Si O O O O Si O O Si O O O O O Si O O Si O O Si Si O Si O Si O O O O Si O O Si O Si O O O Si Si O Si Si Si O Si O O O Si O O O O O O O O Si O O O O O Si O O Hf O Hf O O O O O O Hf O O O Hf Hf O Hf O O Hf Hf Hf O O Hf O Hf O O Hf Hf Hf O Hf O O O Hf O O Hf Hf Hf O O O O O O Hf O O Hf O O O O O O O O O O Hf O O Hf Hf O O O O O O O O Po Po Po O O O Po O Ga O O Ga O O O O O Po Po", "tags": "00001001110001000001110011011001110110111000011011000011100110111100100022121212221221212222211121112112212222112212212112211122222111111211111111111111111111111111111", "positions_angstrom": [[8.664, 9.329, 6.182], [10.185, 8.838, 6.121], [7.684, 6.596, 6.035], [7.259, 2.282, 8.46], [8.762, 8.831, 10.936], [2.057, 10.131, 6.103], [5.978, 1.662, 7.667], [2.931, 5.709, 11.688], [4.786, 7.479, 12.154], [1.8, 1.782, 8.896], [9.453, 3.037, 5.188], [3.985, 9.291, 7.578], [4.941, 5.082, 6.208], [9.934, 8.984, 9.871], [10.035, 4.465, 7.437], [1.264, 8.725, 8.166], [8.048, 9.364, 7.702], [1.68, 3.224, 8.234], [7.469, 8.053, 8.501], [0.192, 3.048, 17.828], [3.656, 7.42, 9.715], [1.624, 6.503, 15.611], [6.226, 5.941, 5.692], [8.746, 0.332, 5.571], [5.343, 4.373, 9.189], [4.147, 6.521, 10.992], [8.416, 2.32, 7.345], [8.639, 1.384, 11.115], [4.58, 3.032, 9.698], [5.539, 1.998, 6.121], [4.389, 0.881, 5.851], [4.745, 2.037, 12.574], [8.243, 8.905, 16.683], [7.676, 1.294, 9.669], [3.386, 0.126, 6.892], [0.548, 0.712, 8.732], [0.475, 5.08, 9.835], [2.026, 5.938, 6.055], [10.193, 0.994, 11.576], [5.381, 8.661, 13.09], [6.888, 3.805, 8.945], [6.88, 1.986, 5.198], [7.811, 8.13, 5.433], [4.512, 8.522, 8.879], [0.859, 4.606, 8.351], [0.651, 4.552, 12.564], [1.297, 0.838, 11.509], [1.22, 8.806, 6.545], [2.146, 5.101, 12.98], [5.271, 5.483, 10.411], [9.922, 4.499, 5.808], [8.8, 5.603, 5.412], [1.813, 5.718, 7.656], [5.887, 7.891, 8.36], [8.499, 8.07, 13.622], [2.021, 1.935, 10.503], [5.884, 6.614, 18.035], [4.932, 5.23, 7.811], [3.539, 5.602, 5.589], [1.648, 9.923, 10.704], [0.476, 7.713, 15.904], [0.9, 5.006, 5.292], [4.78, 9.77, 9.914], [0.761, 9.693, 9.351], [9.248, 2.967, 10.624], [9.152, 7.8, 12.16], [4.967, 3.49, 5.897], [1.839, 7.519, 5.802], [4.629, 8.841, 14.534], [8.409, 1.913, 5.774], [7.998, 6.759, 7.649], [3.024, 1.074, 8.136], [6.036, 4.731, 22.141], [7.148, 2.981, 21.851], [7.046, 4.891, 18.215], [9.869, 9.978, 21.653], [2.876, 3.885, 13.718], [7.478, 1.232, 23.665], [7.696, 7.964, 10.084], [4.669, 1.228, 23.617], [9.868, 2.974, 21.649], [3.372, 9.978, 23.24], [2.695, 2.88, 17.878], [1.9, 9.977, 21.848], [7.149, 9.983, 21.851], [9.676, 6.292, 19.604], [0.784, 1.228, 22.13], [8.428, 4.753, 19.5], [0.786, 8.228, 22.133], [2.227, 8.229, 23.662], [2.227, 1.231, 23.656], [8.624, 2.978, 23.238], [0.786, 4.727, 22.131], [1.481, 4.619, 18.163], [3.112, 1.04, 19.517], [0.545, 1.213, 16.042], [6.037, 8.232, 22.139], [0.555, 6.522, 18.156], [4.313, 10.135, 15.989], [0.474, 0.966, 19.806], [4.62, 9.981, 21.657], [4.284, 9.909, 19.562], [1.623, 8.271, 17.958], [8.623, 9.98, 23.24], [7.48, 4.729, 23.667], [9.44, -0.092, 15.879], [9.921, 1.229, 23.609], [4.67, 4.73, 23.616], [1.898, 6.478, 21.849], [6.033, 1.231, 22.14], [5.509, 10.124, 12.431], [1.12, 5.043, 16.149], [3.372, 6.477, 23.241], [3.37, 2.978, 23.24], [7.15, 8.322, 18.403], [9.867, 6.477, 21.649], [4.67, 8.228, 23.612], [3.275, 5.133, 18.99], [2.227, 4.728, 23.662], [1.988, 6.357, 14.044], [7.875, -0.209, 18.914], [8.626, 6.479, 23.241], [7.48, 8.235, 23.666], [3.233, 8.154, 19.278], [1.469, 1.247, 18.074], [7.382, 2.01, 12.042], [4.619, 6.479, 21.656], [9.922, 4.726, 23.606], [4.619, 2.978, 21.657], [1.899, 2.98, 21.844], [9.922, 8.224, 23.609], [8.599, 1.594, 17.154], [0.611, 8.345, 19.938], [6.119, 0.643, 16.055], [5.679, 1.166, 19.801], [6.76, 1.116, 17.876], [9.258, 9.321, 14.264], [7.148, 6.482, 21.856], [9.725, 9.852, 19.622], [4.529, 6.534, 19.562], [3.678, 1.181, 15.117], [0.127, 9.792, 17.736], [5.746, 4.836, 19.959], [8.393, 6.594, 17.753], [6.898, 8.164, 13.479], [0.655, 4.85, 20.007], [6.096, 3.211, 14.562], [1.944, 0.971, 12.945], [6.563, 1.374, 13.831], [9.761, 2.915, 15.943], [4.304, 2.935, 19.38], [5.459, 9.736, 17.9], [2.741, 7.137, 16.628], [2.744, 10.054, 17.409], [7.061, 4.971, 14.451], [8.512, 4.273, 13.376], [9.227, 7.306, 16.293], [5.757, 8.299, 20.036], [8.686, 1.422, 14.678], [3.187, 2.108, 13.615], [8.182, 10.221, 11.457], [8.673, 6.768, 14.622], [6.021, 3.053, 17.968], [7.88, 4.447, 16.276], [8.54, 8.061, 19.798], [9.594, 4.776, 11.309], [5.25, 1.129, 10.723]]}, "run_times": ["melt and quench of 2 cells with the learned potential PET-MAD, 64 runs (167 atoms): 2,151 to 11,276 s each on 4 vCPUs (AMD EPYC, Intel Xeon).", "r²SCAN relaxation, 127 runs (167 atoms): 520 to 3,984 s each on 16 vCPUs (AMD EPYC, Intel Xeon).", "HSE06 single point, 4 runs (167 atoms): 663 to 1,108 s each on 16 vCPUs (AMD EPYC, Intel Xeon)."]}